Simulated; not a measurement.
{"formula": "SrMgCr2O8", "space_group": "P-3m1", "property": "orbital make-up of the electronic states", "method": {"name": "r²SCAN, with Löwdin's projections of the states", "program": "our DFT code", "known_error": "In our tests on 61 crystals, our DFT code and VASP agreed within 0.05 eV on a centre and 1 point on a share nine times in ten, but another choice of orbitals often changes a share by 10 to 60% of itself, and typically moves a centre by 0.1 eV, or by 0.3 for an early metal's d and 0.7 for a metal's p."}, "notes": ["Our DFT code projects the states on free atoms' orbitals, made orthogonal by Löwdin's method, and our own script averages over energy, so counts and shares are approximate.", "A shell's centre is the mean energy of the middle 80% of its filled states, over all its element's atoms, and its marks are the means around their 10% and 90% points. Its count includes its share of the bonds, so a formally empty shell has one too.", "What a shell has below the lowest energy that is counted, as in the 2s bands of N, O and F, is left out, so its count can be short.", "Energies are from the valence-band top, and states are counted down to −12 eV. A shell may have gaps between its marks, so its centre is a mean and needn't be a level. Weight in a distant band can pull a mark far out, and the centre too.", "The shares of the highest filled and the lowest empty state are means over any states that are degenerate with them. Those within 0.3 eV can differ, since a flatter band nearby can outweigh that state.", "The rest of the states lies in shells that aren't named, such as most elements' outer s, or in no orbital, as between the atoms. Most metals' empty p shells aren't projected on, so their neighbours' counts and shares take in part of that weight.", "The empty d shell of Sr is projected on for the shares, and not for the counts.", "The d shell of Sr is wide enough to take in part of the neighbours' states, so its weight in the filled states can be too high.", "The remaining notes are on the crystal's structure and ground state.", "In a chromate or an alkali metal's vanadate, the gap in r²SCAN can be too wide, as four were by 15 to 23% in our tests."], "values": {"filled_shells": {"Cr 3d": {"electrons_per_atom": 3.9, "centre_eV": -3.86, "lower_mark_eV": -4.6, "upper_mark_eV": -3.1}, "O 2p": {"electrons_per_atom": 4.8, "centre_eV": -2.27, "lower_mark_eV": -4.2, "upper_mark_eV": -0.6}}, "shares_within_0.3_eV_of_the_valence_band_top_percent": {"O 2p": 99, "the rest": 1}, "shares_within_0.3_eV_of_the_conduction_band_bottom_percent": {"Cr 3d": 54, "O 2p": 39, "Sr 4d": 1, "the rest": 6}, "shares_of_the_highest_filled_state_percent": {"O 2p": 100}, "shares_of_the_lowest_empty_state_percent": {"Cr 3d": 54, "O 2p": 35, "Sr 4d": 1, "the rest": 10}}, "structure": {"cell": {"a": 5.418, "c": 6.842}, "sites": [["Sr", "1a", 0, 0, 0], ["Mg", "1b", 0, 0, 0.5], ["Cr", "2d", "1/3", "2/3", 0.2312], ["O", "2d", "1/3", "2/3", 0.9947], ["O", "6i", 0.1671, 0.8329, 0.3063]], "relaxed_in": "r²SCAN", "starting_structure": "a calculated one from the Alexandria database"}, "ground_state": {"method": "r²SCAN", "program": "our DFT code", "energy_above_hull_meV_per_atom": 22, "magnetic_order": "none"}, "run_times": {"this_property": ["Our DFT code, r²SCAN single point with density of states, 2 runs (12 atoms, 144 k-points, 1,152-point k-mesh for the density of states): 12 s each on 16 vCPUs (AMD EPYC).", "Of these, the runs added for the analysis of the shells (methods run: r²SCAN) used 3.2 vCPU-minutes.", "Of these, the runs added for the analysis of the band edges (methods run: r²SCAN) used 3.2 vCPU-minutes.", "A calculation may also rest on runs that weren't added for it."]}}